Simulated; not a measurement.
{"formula": "Rb2ZnO2", "space_group": "Ibam", "property": "relaxed structure and formation energy", "method": {"name": "r²SCAN", "program": "dft", "known_error": "On oxides and halides in our tests, it missed measured formation enthalpies by 0.07 eV per atom and volumes by 1% on average. Its competing phases and elements may have used any of our builds. Put on one zero, their energies agreed within 0.13 meV per atom in nine of ten, but about one magnetic run in fifty ended in another state."}, "notes": ["A learned potential took the relaxation's first steps, and DFT finished it. No distortion of lower symmetry was looked for, except any that an order of spins or orbitals brings, so the crystal may be unstable against one.", "The hull is built from a list of measured and predicted phases of these elements, in the same method. Most of those were relaxed by a learned potential and then loosely by DFT, which in a few left the potential's cell as it was.", "The formation energy is relative to bcc Rb, hcp Zn and O₂ molecules.", "The gap in r²SCAN is typically 20 to 30% too narrow, by our tests."], "caution": "Some of these results are doubtful; see the notes after them.", "values": {"formation_energy_eV_per_atom": -1.421, "energy_above_hull_meV_per_atom": 8, "cohesive_energy_eV_per_atom": 3.15, "band_gap_eV": 2.61, "gap_is_direct": true, "least_direct_gap_eV": 2.61, "density_g_per_cm3": 4.73, "volume_Å3_per_atom": 18.83, "magnetic_order": "none", "dimensions_of_bonding": 3, "is_polar": false, "nearest_neighbours_Å": {"Zn–O": 2.01, "Rb–O": 2.82}, "neighbours": {"Rb": "5 O at 2.82 to 3.05 Å [1 more O at 3.34 Å]", "Zn": "4 O at 2.01 Å [ZnO₄ tetrahedron, angles 94 to 120°]", "O": "2 Zn at 2.01 Å (86° apart) and 5 Rb at 2.82 to 3.05 Å"}, "shortest_distances_of_other_pairs_Å": {"Zn–Zn": 2.73, "Rb–Zn": 3.09, "Rb–Rb": 3.31}, "lowest_mixture_of_other_formulas": [{"formula": "Rb4ZnO3", "space_group": "P-1", "share_of_atoms": 0.64, "formation_energy_eV_per_atom": -1.332, "structure_is_from": "our own calculations"}, {"formula": "Rb2Zn3O4", "space_group": "C2/c", "share_of_atoms": 0.36, "formation_energy_eV_per_atom": -1.559, "structure_is_from": "the Materials Project"}], "energy_above_that_mixture_meV_per_atom": -7}, "measured": ["Measured on Rb2ZnO2 (P21/c): volume 21.15 Å³/atom (diffraction)."], "structure": {"cell": {"a": 6.245, "b": 11.028, "c": 5.468}, "sites": [["Rb", "8j", 0.1491, 0.347, 0], ["Zn", "4a", 0, 0, 0.25], ["O", "8j", 0.1726, 0.0917, 0]], "relaxed_in": "r²SCAN", "before_relaxation": {"source": "a calculated one from the Alexandria database", "space_group": "Ibam", "cell": {"a": 6.439, "b": 11.091, "c": 5.573}, "sites": [["Rb", "8j", 0.1495, 0.3478, 0], ["Zn", "4a", 0, 0, 0.25], ["O", "8j", 0.1727, 0.0916, 0]]}}, "notes_on_the_results": {"notes": ["Through its 4 O, Zn shares edges with 2 Zn. That count leaves out Rb.", "The crystal lies 8 meV per atom above another structure of this formula, a measured one (COD 1528175) in space group P2_1/c. That structure has a formation energy of −1.429 eV per atom and 21.0 Å³ per atom, and is listed with 40 atoms in its primitive cell. On its own mesh of k-points, that structure's gap is 2.0 eV in r²SCAN.", "The relaxed crystal is itself among the listed phases, one built by analogy with a form of Rb₂MgO₂.", "No moments survive from a start with parallel spins.", "The band gap is direct, at Γ. The valence bands are as high at a point near k = (0, 0, 0.17), to within 0.01 eV. Here k is in the reciprocal axes of the conventional cell."]}, "run_times": {"relaxation_and_ground_state": ["The learned potential PET-MAD, first guess at the structure, which DFT may not use (10 atoms): 10 s on 4 vCPUs (Intel Xeon).", "r²SCAN single point, 2 runs (10 atoms): 19 s (240 k-points) and 31 s (48 k-points, spin-polarised) on 4 vCPUs (Intel Xeon).", "r²SCAN relaxation (10 atoms, 48 k-points, 6 steps): 18 s on 4 vCPUs (Intel Xeon).", "r²SCAN single point with band energies, 2 runs (10 atoms, 48 k-points): 10 s (bands at 11 k-points) and 29 s (bands at 77 k-points) on 4 vCPUs (Intel Xeon).", "Together these used 7.8 vCPU-minutes."]}}